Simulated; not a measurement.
{"formula": "VS2", "space_group": "P-6m2", "property": "orbital make-up of the electronic states", "method": {"name": "r²SCAN+rVV10, with Löwdin's projections of the states", "program": "our DFT code", "known_error": "In our tests on 61 crystals, our DFT code and VASP agreed within 0.05 eV on a centre and 1 point on a share nine times in ten, but another choice of orbitals often changes a share by 10 to 60% of itself, and typically moves a centre by 0.1 eV, or by 0.3 for an early metal's d and 0.7 for a metal's p."}, "notes": ["Our DFT code projects the states on free atoms' orbitals, made orthogonal by Löwdin's method, and our own script averages over energy, so counts and shares are approximate.", "A shell's centre is the mean energy of the middle 80% of its filled states, over all its element's atoms, and its marks are the means around their 10% and 90% points. Its count includes its share of the bonds, so a formally empty shell has one too.", "Energies are from the valence-band top, and states are counted down to −17 eV. A shell may have gaps between its marks, so its centre is a mean and needn't be a level. Weight in a distant band can pull a mark far out, and the centre too.", "The shares of the highest filled and the lowest empty state are means over any states that are degenerate with them. Those within 0.3 eV can differ, since a flatter band nearby can outweigh that state.", "The rest of the states lies in shells that aren't named, such as most elements' outer s, or in no orbital, as between the atoms. Most metals' empty p shells aren't projected on, so their neighbours' counts and shares take in part of that weight.", "The remaining notes are on the crystal's structure and ground state.", "Without a U, the gap in r²SCAN+rVV10 of a compound with moments on an open d shell can be several times too narrow.", "r²SCAN+rVV10 can choose the wrong magnetic order, or give one to a crystal that really has none."], "caution": "The crystal's structure or ground state is in some doubt; see the notes after the results.", "values": {"filled_shells": {"V 3d": {"electrons_per_atom": 3.8, "centre_eV": -2.55, "lower_mark_eV": -6.7, "upper_mark_eV": -0.7}, "S 3p": {"electrons_per_atom": 4.4, "centre_eV": -3.13, "lower_mark_eV": -5.3, "upper_mark_eV": -1.2}}, "shares_within_0.3_eV_of_the_valence_band_top_percent": {"V 3d": 69, "S 3p": 27, "the rest": 4}, "shares_within_0.3_eV_of_the_conduction_band_bottom_percent": {"V 3d": 81, "S 3p": 12, "the rest": 7}, "shares_of_the_highest_filled_state_percent": {"V 3d": 68, "S 3p": 29, "the rest": 3}, "shares_of_the_lowest_empty_state_percent": {"V 3d": 75, "S 3p": 15, "the rest": 10}}, "structure": {"cell": {"a": 3.171, "c": 6.604}, "sites": [["V", "1a", 0, 0, 0], ["S", "2h", "1/3", "2/3", 0.2244]], "relaxed_in": "r²SCAN+rVV10", "starting_structure": "a calculated one from the Alexandria database"}, "ground_state": {"method": "r²SCAN+rVV10", "program": "our DFT code", "energy_above_hull_meV_per_atom": 35, "magnetic_order": "antiferromagnetic"}, "notes_on_the_results": {"notes": ["The remaining notes are on the crystal's structure and ground state.", "Another structure of this formula, one from the Materials Project in space group P6_3/mmc, lies 21 meV per atom below the crystal."]}, "run_times": {"this_property": ["Our DFT code, r²SCAN+rVV10 single point with density of states (6 atoms, 363 k-points, 2,000-point k-mesh for the density of states, spin-polarised): 23 s on 16 vCPUs (AMD EPYC)."]}}